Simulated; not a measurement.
{"formula": "C19H18O3", "space_group": "P-1", "property": "spin–orbit splittings at the band edges", "method": {"name": "r²SCAN with spin–orbit coupling", "program": "dft", "known_error": "In our tests on 11 semiconductors with no atom heavier than tellurium, r²SCAN's split-off energies were typically 5% under the measured ones (in Carrier and Wei, arXiv:cond-mat/0403409), while its gaps are usually too narrow, and its spin splittings have had only one test against measurement (Sakano et al., arXiv:1205.3005)."}, "notes": ["The bands, and so the gap, were made self-consistent with spin–orbit coupling, with no atom moved.", "The crystal has an inversion, which with time reversal keeps every level twofold, so no band's spins are split.", "Coordinates of k are in the reciprocal axes of the conventional cell.", "The remaining notes are on the crystal's structure and ground state.", "In a crystal of molecules, the gap in r²SCAN+rVV10 was typically 35 to 45% narrower than by G₀W₀ in our tests."], "values": {"r²SCAN_gap_without_the_coupling_eV": 3.26, "r²SCAN_gap_with_the_coupling_eV": 3.26, "valence_top_at": "zone-boundary point k = (−0.5, 0.5, 0.5)", "conduction_bottom_at": "zone-boundary point k = (0.5, 0, −0.5)", "valence_spin_splitting_meV": 0, "valence_spin_splitting_coefficient_α_eV_Å": 0, "conduction_spin_splitting_meV": 0, "conduction_spin_splitting_coefficient_α_eV_Å": 0}, "structure": {"cell": {"a": 7.876, "b": 9.323, "c": 11.384, "alpha": 104.58, "beta": 108.99, "gamma": 102.46}, "sites": [["C", "2i", 0.0559, 0.2233, 0.1626], ["C", "2i", 0.0627, 0.3655, 0.2429], ["C", "2i", 0.0701, 0.7315, 0.4036], ["C", "2i", 0.1187, 0.2193, 0.0613], ["C", "2i", 0.1303, 0.6519, 0.2976], ["C", "2i", 0.1314, 0.5042, 0.2226], ["C", "2i", 0.1384, 0.2951, 0.6376], ["C", "2i", 0.1593, 0.8002, 0.3214], ["C", "2i", 0.1908, 0.7775, 0.548], ["C", "2i", 0.1899, 0.3557, 0.0395], ["C", "2i", 0.1967, 0.4988, 0.1199], ["C", "2i", 0.2161, 0.9236, 0.6352], ["C", "2i", 0.2299, 0.9503, 0.3067], ["C", "2i", 0.2884, 0.6829, 0.5973], ["C", "2i", 0.3376, 0.9752, 0.768], ["C", "2i", 0.3342, 0.6399, 0.0085], ["C", "2i", 0.3915, 0.3108, 0.5697], ["C", "2i", 0.4104, 0.734, 0.7304], ["C", "2i", 0.4361, 0.8805, 0.8157], ["H", "2i", -0.0004, 0.1168, 0.1786], ["H", "2i", 0.011, 0.3698, 0.3208], ["H", "2i", 0.1134, 0.1084, -0.0021], ["H", "2i", 0.1461, 1.0257, 0.3254], ["H", "2i", 0.1408, 0.9981, 0.5978], ["H", "2i", 0.2283, 0.9318, 0.2077], ["H", "2i", 0.2331, 0.3491, 0.9577], ["H", "2i", 0.2371, 0.5528, 0.9121], ["H", "2i", 0.2689, 0.569, 0.5303], ["H", "2i", 0.3772, 1.013, 0.3779], ["H", "2i", 0.3562, 0.0902, 0.8324], ["H", "2i", 0.3512, 0.7561, 0.0021], ["H", "2i", 0.4092, 0.297, 0.4772], ["H", "2i", 0.4368, 0.2263, 0.6128], ["H", "2i", 0.4711, 0.62, 0.0395], ["H", "2i", 0.4739, 0.4285, 0.6412], ["H", "2i", 0.4867, 0.6603, 0.7682], ["H", "2i", 0.4653, 0.0788, 0.0814], ["O", "2i", 0.1918, 0.2841, 0.5359], ["O", "2i", 0.2497, 0.3235, 0.7501], ["O", "2i", 0.2591, 0.6376, 0.1067]], "relaxed_in": "r²SCAN+rVV10", "starting_structure": "a measured one from the Crystallography Open Database"}, "ground_state": {"method": "r²SCAN+rVV10", "program": "dft", "energy_above_hull_meV_per_atom": 230, "magnetic_order": "none"}, "notes_on_the_results": {"notes": ["Without the coupling, neither edge is a threefold level that lies clear of the other bands, so no split-off energy is given.", "The remaining notes are on the crystal's structure and ground state.", "Its volume ends 5% smaller than in the measured structure from which it began. The calculation leaves out thermal and zero-point expansion."]}, "run_times": {"this_property": ["r²SCAN single point, 2 runs (80 atoms): 20 s (60 k-points) and 22 s (18 k-points) on 16 vCPUs.", "r²SCAN single point with band energies, 2 runs (80 atoms, 18 k-points): 21 s (bands at 59 k-points) and 30 s (bands at 84 k-points) on 16 vCPUs (AMD EPYC).", "r²SCAN+SOC single point with band energies (80 atoms, 18 k-points, with a search for the band edges over many further k-points): 24 s on 16 vCPUs (AMD EPYC).", "Together these used 31 vCPU-minutes."]}}